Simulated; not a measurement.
{"material": "amorphous SiO₂/largely crystalline HfO₂ with an oxide layer of 50% Al and 50% Eu", "family": "dipole layers between amorphous silica and largely crystalline hafnia", "design": {"dopant": "Eu", "codopant": "Al", "share": 50}, "added_cations_1e14_per_cm2": {"Al": 3.63, "Eu": 3.63}, "method": "Learned potentials made this structure. NEP89 quenched the two films, and PET-MAD relaxed them, and then, with every mass set to 25 u, melted the middle of the stack at 5000 K, held it at 3200 K for 4.5 ps, cooled it to 1400 K in 9 ps and then to 100 K, and relaxed it. r²SCAN in VASP at 420 eV (PAW, Γ point, dipole correction) then relaxed it for up to 12 steps, towards 0.12 eV/Å. Atoms tagged 0 stayed where the potentials put them, and those tagged 2 moved as one body. A threshold shift is the vacuum step of a blank, which is the same stack with a layer of HfO₂, less this stack's. The learned potential is poor for open 4f shells, so it melted Y in place of Eu, and only the DFT relaxation tells the two apart. There Eu is trivalent, with its 4f electrons held in the core, so their levels are left out of the gap. Our DFT code has no PAW file of Eu, Gd or Yb with 4f in the core, so VASP calculated these cells. The undoped ones are our DFT code's.", "check_against_measurements": "This method missed its check: for six elements, differences between mean shifts were 0.32 V off, where 0.25 was allowed and predicting no change gives 0.44. That supports a large change's direction, and not its size. The other quantities are unchecked. Measured with Al alone, in other stacks: +40 mV for each 10¹⁴/cm² (Suarez-Segovia et al., IEEE Electron Device Letters), and +0.12 V for 0.56 nm of its oxide (Zheng et al., IEEE Transactions on Electron Devices, 2022). No measured shift was compared for Eu.", "limits": "There is no silicon channel, gate metal or fixed charge, and the layer was put at the interface by hand. The potentials have no explicit long-range electrostatics. PET-MAD's energies favour large dipoles more than r²SCAN's do, so it probably exaggerates differences between layers. The slab's free faces can set its gap. The melt's height is fixed by an assumed volume for each oxide, which the added thickness mostly repeats.", "note": "This is one small glass. Its step scatters from glass to glass by 0.6 to 1.2 V, depending on the layer, so only the mean of many is a prediction. A state's shares are of its weight inside VASP's PAW spheres, and another division would give other shares.", "zero_of_the_shifts": "The blank only adds HfO₂ to HfO₂, which should shift nothing, yet its vacuum step lies 0.26 ± 0.05 V from that of the stack with no layer, for an unknown cause. So the zero of these shifts is unsure by about that much, and those from the blank were mostly more negative than the measured ones. This layer's mean shift is negative from the blank and positive from the stack with no layer, so the calculation doesn't show which way it moves a threshold.", "threshold_shift_of_all_cells_V": {"mean": -0.202, "standard_error": 0.072, "cells": 128, "mean_from_the_stack_with_no_layer": 0.062}, "r2SCAN": {"vacuum_step_hafnia_less_silica_eV": -1.035, "slab_gap_eV": 4.112, "highest_filled_state_shares": {"O": 0.92, "Si": 0.0, "Hf": 0.03, "Al": 0.0, "Eu": 0.06}, "lowest_empty_state_shares": {"O": 0.15, "Si": 0.0, "Hf": 0.84, "Al": 0.0, "Eu": 0.01}, "threshold_shift_V": -0.256, "largest_force_left_eV_per_angstrom": 0.066, "dopants": {"Al": {"effective_coordination_number": 4.42, "oxygen_bond_angstrom": 1.834, "share_of_its_oxygens_on_Si": 0.07, "share_of_its_oxygens_on_Hf": 0.93}, "Eu": {"effective_coordination_number": 5.47, "oxygen_bond_angstrom": 2.31, "share_of_its_oxygens_on_Si": 0.57, "share_of_its_oxygens_on_Hf": 0.57}}, "Si_O_Si_bridges": 42, "oxygens_on_one_Si": 12, "O_O_bonds": 0}, "structure_from_the_learned_potentials": {"cell_angstrom": [10.5, 10.5, 29.0], "elements": "O Si O Si O O O Si Si Si Si O O O O O O O Si O O O O O O O O Si Si O O O Si Si Si Si O O O O O Si O Si Si O O Si O O O Si Si Si O O Si O O O O O O O O O O Si Si O O Si O O O Hf Hf O O O O Hf Hf O O Hf O O O Hf Hf O Hf O O O O O O Hf Hf Hf O Hf Hf O O O O O O O O O Hf Hf Hf O O O O Hf Hf O O O Hf O O Hf O Hf Hf O Hf O O O O Hf O O O O O O O Al O Eu O Eu O Eu Eu Al Al O O O O O O Al", "tags": "00011100100010000111001100100010110000110000111000011111110011111011111012211122112222122111112111222211121111111112222122222211112121212212222211111111111111111111", "positions_angstrom": [[5.39, 8.342, 5.869], [2.246, 3.444, 5.953], [2.34, 6.485, 7.937], [3.607, 9.184, 10.68], [9.012, 5.32, 10.672], [6.102, 9.758, 13.121], [1.194, 2.421, 5.235], [0.856, 8.887, 6.451], [7.859, 4.284, 10.096], [4.861, 2.137, 6.567], [2.404, 6.354, 6.308], [0.125, 1.775, 7.56], [9.748, 9.349, 10.444], [1.341, 10.381, 6.014], [5.27, 7.155, 8.185], [6.27, 3.005, 6.579], [5.158, 4.375, 8.428], [4.375, 2.765, 10.457], [0.023, 0.78, 13.844], [8.592, 3.896, 13.13], [3.773, 2.955, 5.66], [7.704, 4.504, 8.463], [8.464, 9.466, 12.665], [3.805, 5.24, 10.817], [3.962, 6.274, 5.939], [1.108, 8.76, 8.049], [2.525, 8.144, 10.041], [6.443, 4.4, 7.432], [5.823, 9.786, 6.483], [7.312, 9.922, 5.894], [7.362, 10.438, 10.527], [1.628, 7.661, 5.713], [6.426, 6.427, 15.463], [8.573, 2.534, 12.31], [0.986, 2.712, 8.54], [5.941, 8.342, 9.04], [6.418, 5.698, 6.44], [5.719, 9.681, 8.111], [3.324, 9.225, 12.23], [10.321, 7.527, 12.463], [4.353, 1.982, 8.119], [0.433, 1.247, 6.057], [5.031, 0.62, 6.009], [8.786, 10.09, 6.446], [9.92, 9.036, 12.053], [5.104, 8.481, 10.426], [2.784, 6.603, 12.904], [1.553, 7.498, 8.95], [9.752, 8.802, 6.184], [9.444, 0.815, 5.595], [1.853, 4.984, 5.618], [2.68, 5.203, 12.041], [0.084, 5.199, 10.201], [4.898, 4.267, 10.071], [0.522, 9.826, 13.032], [1.327, 1.518, 14.445], [7.196, 10.445, 12.162], [3.718, 0.144, 9.983], [0.121, 3.906, 9.188], [8.699, 10.322, 8.062], [7.554, 8.224, 9.267], [6.374, 4.61, 10.703], [8.446, 2.328, 17.901], [0.332, 6.636, 9.514], [1.966, 1.944, 9.584], [2.088, 3.343, 7.552], [1.177, 5.025, 11.38], [8.397, 9.624, 9.527], [3.593, 1.68, 9.516], [8.359, 2.85, 10.683], [7.362, 1.474, 12.658], [5.295, 6.881, 6.583], [8.704, 7.567, 19.996], [7.721, 0.56, 23.761], [7.392, 9.31, 21.947], [1.966, 4.318, 18.223], [7.299, 0.719, 18.211], [0.769, 7.564, 20.139], [10.161, 0.564, 23.71], [4.864, 9.316, 21.751], [3.639, 0.414, 19.749], [2.693, 2.942, 14.718], [1.03, 4.059, 22.236], [2.47, 4.058, 23.762], [4.911, 7.564, 23.709], [8.866, 5.81, 23.336], [8.798, 4.168, 19.628], [7.72, 4.059, 23.765], [2.143, 2.309, 21.948], [9.816, 2.377, 19.524], [1.441, 7.778, 13.995], [4.396, 2.171, 15.155], [7.456, 7.58, 18.437], [3.164, 2.769, 18.869], [2.471, 0.558, 23.762], [6.14, 0.673, 20.056], [2.904, 3.99, 13.063], [9.242, 8.659, 17.735], [7.393, 2.311, 21.949], [3.615, 5.809, 23.337], [3.616, 9.308, 23.336], [6.28, 4.061, 22.237], [0.725, 5.899, 17.931], [9.975, 5.891, 19.642], [10.264, 9.237, 19.502], [2.143, 9.31, 21.948], [1.119, 8.406, 15.969], [5.718, 7.467, 20.126], [0.477, 6.198, 14.748], [5.702, 2.115, 17.857], [5.794, 4.063, 20.071], [0.849, 4.187, 20.065], [2.314, 3.992, 16.315], [3.881, 8.213, 17.897], [4.829, 2.262, 19.706], [1.029, 0.56, 22.237], [8.866, 2.31, 23.338], [10.161, 4.065, 23.706], [10.115, 2.317, 21.752], [6.028, 5.984, 18.254], [7.721, 7.559, 23.762], [1.03, 7.56, 22.234], [8.866, 9.309, 23.337], [2.47, 7.558, 23.76], [10.114, 9.319, 21.75], [10.114, 5.818, 21.751], [4.827, 9.288, 19.575], [8.98, 7.669, 15.052], [8.908, 0.408, 19.452], [10.179, 7.148, 16.526], [2.143, 5.808, 21.948], [2.086, 0.932, 18.533], [6.28, 7.56, 22.236], [1.409, 9.592, 18.148], [6.28, 0.559, 22.236], [8.749, 6.075, 17.825], [7.393, 5.809, 21.95], [10.162, 7.565, 23.707], [3.625, 5.565, 18.736], [3.616, 2.309, 23.338], [4.865, 2.315, 21.754], [4.91, 4.064, 23.709], [4.911, 0.561, 23.708], [4.864, 5.818, 21.752], [9.936, 1.66, 12.577], [3.447, 0.274, 16.954], [0.744, 2.44, 18.11], [2.685, 9.079, 16.695], [4.832, 6.156, 15.802], [7.749, 9.45, 14.992], [6.463, 9.338, 18.488], [8.875, 5.957, 13.624], [0.819, 0.636, 20.12], [7.454, 4.249, 17.742], [4.65, 8.055, 13.43], [4.462, 6.565, 17.46], [4.955, 1.152, 16.403], [6.76, 7.752, 16.397], [6.591, 6.908, 13.9], [9.418, 0.333, 14.903], [7.417, 5.164, 15.677], [3.254, 8.536, 14.98], [6.528, 0.308, 16.309], [5.078, 5.715, 19.868]]}, "structure_after_r2SCAN": {"cell_angstrom": [10.5, 10.5, 29.0], "elements": "O Si O Si O O O Si Si Si Si O O O O O O O Si O O O O O O O O Si Si O O O Si Si Si Si O O O O O Si O Si Si O O Si O O O Si Si Si O O Si O O O O O O O O O O Si Si O O Si O O O Hf Hf O O O O Hf Hf O O Hf O O O Hf Hf O Hf O O O O O O Hf Hf Hf O Hf Hf O O O O O O O O O Hf Hf Hf O O O O Hf Hf O O O Hf O O Hf O Hf Hf O Hf O O O O Hf O O O O O O O Al O Eu O Eu O Eu Eu Al Al O O O O O O Al", "tags": "00011100100010000111001100100010110000110000111000011111110011111011111012211122112222122111112111222211121111111112222122222211112121212212222211111111111111111111", "positions_angstrom": [[5.39, 8.342, 5.869], [2.246, 3.444, 5.953], [2.34, 6.485, 7.937], [3.585, 9.179, 10.69], [9.003, 5.313, 10.672], [6.188, 9.718, 13.013], [1.194, 2.421, 5.235], [0.856, 8.887, 6.451], [7.85, 4.263, 10.083], [4.861, 2.137, 6.567], [2.404, 6.354, 6.308], [0.125, 1.775, 7.56], [9.804, 9.355, 10.291], [1.341, 10.381, 6.014], [5.27, 7.155, 8.185], [6.27, 3.005, 6.579], [5.158, 4.375, 8.428], [4.407, 2.739, 10.452], [0.211, 0.784, 13.589], [8.833, 3.762, 13.054], [3.773, 2.955, 5.66], [7.704, 4.504, 8.463], [8.568, 9.433, 12.506], [3.771, 5.245, 10.627], [3.962, 6.274, 5.939], [1.108, 8.76, 8.049], [2.508, 8.14, 10.047], [6.443, 4.4, 7.432], [5.823, 9.786, 6.483], [7.312, 9.922, 5.894], [7.378, 10.446, 10.448], [1.628, 7.661, 5.713], [6.583, 6.345, 15.097], [8.709, 2.452, 12.188], [0.986, 2.712, 8.54], [5.941, 8.342, 9.04], [6.418, 5.698, 6.44], [5.719, 9.681, 8.111], [3.271, 9.169, 12.242], [10.481, 7.534, 12.213], [4.353, 1.982, 8.119], [0.433, 1.247, 6.057], [5.031, 0.62, 6.009], [8.786, 10.09, 6.446], [10.019, 9.028, 11.876], [5.089, 8.476, 10.429], [2.908, 6.586, 12.716], [1.553, 7.498, 8.95], [9.752, 8.802, 6.184], [9.444, 0.815, 5.595], [1.853, 4.984, 5.618], [2.714, 5.206, 11.892], [0.076, 5.21, 10.163], [4.908, 4.241, 10.046], [0.644, 9.811, 12.814], [1.553, 1.483, 14.116], [7.272, 10.42, 12.076], [3.701, 0.136, 9.999], [0.121, 3.906, 9.188], [8.699, 10.322, 8.062], [7.551, 8.203, 9.264], [6.374, 4.582, 10.706], [8.553, 2.265, 17.59], [0.302, 6.634, 9.454], [1.973, 1.954, 9.584], [2.088, 3.343, 7.552], [1.163, 5.053, 11.343], [8.404, 9.607, 9.481], [3.597, 1.674, 9.519], [8.369, 2.819, 10.596], [7.508, 1.418, 12.614], [5.295, 6.881, 6.583], [8.785, 7.595, 19.59], [7.749, 0.58, 23.362], [7.421, 9.33, 21.548], [2.05, 4.327, 17.862], [7.376, 0.704, 17.944], [0.825, 7.587, 19.745], [10.19, 0.585, 23.311], [4.892, 9.337, 21.352], [3.735, 0.43, 19.342], [2.882, 2.894, 14.439], [1.058, 4.08, 21.837], [2.498, 4.079, 23.364], [4.939, 7.585, 23.31], [8.894, 5.83, 22.937], [8.904, 4.171, 19.259], [7.749, 4.08, 23.366], [2.171, 2.33, 21.549], [9.909, 2.375, 19.155], [1.634, 7.89, 13.72], [4.604, 2.165, 14.807], [7.541, 7.585, 18.04], [3.212, 2.792, 18.549], [2.499, 0.579, 23.363], [6.205, 0.697, 19.7], [3.015, 3.955, 12.825], [9.274, 8.741, 17.327], [7.421, 2.332, 21.55], [3.643, 5.83, 22.938], [3.644, 9.329, 22.937], [6.308, 4.082, 21.838], [0.832, 5.912, 17.574], [10.052, 5.901, 19.255], [10.309, 9.258, 19.124], [2.171, 9.33, 21.549], [1.143, 8.57, 15.603], [5.767, 7.477, 19.754], [0.693, 6.282, 14.498], [5.79, 2.133, 17.519], [5.849, 4.089, 19.671], [0.924, 4.208, 19.687], [2.449, 3.969, 15.987], [3.965, 8.235, 17.573], [4.887, 2.272, 19.33], [1.058, 0.58, 21.838], [8.895, 2.331, 22.939], [10.19, 4.086, 23.307], [10.144, 2.338, 21.353], [6.089, 6.031, 17.87], [7.749, 7.58, 23.363], [1.059, 7.581, 21.835], [8.894, 9.33, 22.938], [2.498, 7.579, 23.361], [10.143, 9.34, 21.351], [10.142, 5.839, 21.352], [4.887, 9.283, 19.198], [9.056, 7.568, 14.783], [8.978, 0.39, 19.157], [10.344, 7.164, 16.183], [2.171, 5.829, 21.549], [2.164, 0.966, 18.17], [6.308, 7.58, 21.837], [1.5, 9.607, 17.817], [6.308, 0.58, 21.837], [8.859, 6.107, 17.466], [7.421, 5.83, 21.551], [10.19, 7.586, 23.308], [3.699, 5.582, 18.313], [3.644, 2.33, 22.939], [4.893, 2.336, 21.355], [4.939, 4.085, 23.31], [4.94, 0.582, 23.309], [4.892, 5.839, 21.353], [10.084, 1.566, 12.277], [3.519, 0.32, 16.597], [0.824, 2.459, 17.739], [2.734, 9.122, 16.416], [4.95, 6.162, 15.373], [7.982, 9.479, 14.848], [6.542, 9.326, 18.161], [9.063, 5.9, 13.291], [0.886, 0.672, 19.732], [7.497, 4.19, 17.422], [4.83, 7.92, 13.289], [4.547, 6.604, 17.038], [5.076, 1.151, 16.086], [6.82, 7.709, 16.019], [6.79, 6.733, 13.516], [9.636, 0.421, 14.696], [7.52, 5.076, 15.375], [3.372, 8.448, 14.831], [6.626, 0.3, 16.058], [5.128, 5.741, 19.47]]}, "run_times": ["melt and quench of 2 cells with the learned potential PET-MAD, 64 runs (164 atoms): 2,429 to 6,359 s each on 4 vCPUs (AMD EPYC, Intel Xeon).", "r²SCAN relaxation in VASP, 128 runs (164 atoms): 1,006 to 4,947 s each on 16 vCPUs (AMD EPYC, Intel Xeon).", "HSE06 single point in VASP, 4 runs (164 atoms): 1,212 to 1,855 s each on 16 vCPUs (AMD EPYC)."]}